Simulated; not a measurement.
{"formula": "Ca3Ga2N4", "space_group": "C2/m", "property": "large polarons", "method": {"name": "r²SCAN, by Fröhlich's model and Feynman's solution of it, from the band masses, the Born charges and the vibrations at Γ", "program": "dft", "known_error": "In our tests on six simple semiconductors and halides, the electrons' coupling lay within 20% of the value that follows from measurements in five (listed by Devreese, arXiv:cond-mat/0004497) and was half of it in CuCl (whose measured phonon we took from memory), and holes, edges of d or f bands and compounds of Pb, Bi or Po weren't tested."}, "notes": ["Masses are in electron masses, at the polar phonons' energy from each band edge, and α is the Fröhlich coupling. The model leaves out short-range forces, which can trap a carrier whatever its α.", "The remaining notes are on the crystal's structure and ground state.", "The gap in r²SCAN is typically 20 to 30% too narrow, by our tests."], "caution": "Some of these results are doubtful; see the notes after them.", "structure": {"cell": {"a": 11.468, "b": 3.413, "c": 8.665, "beta": 130.07}, "sites": [["Ca", "2a", 0, 0, 0], ["Ca", "4i", 0.1781, 0, 0.7915], ["Ga", "4i", 0.3649, 0, 0.6429], ["N", "4i", 0.2401, 0, 0.3488], ["N", "4i", 0.4246, 0, 0.1304]], "relaxed_in": "r²SCAN", "starting_structure": "a calculated one from the Alexandria database"}, "values": {"electron_frohlich_coupling": 0.922, "electron_polaron_binding_meV": 62, "electron_polaron_mass_m_e": 0.38, "hole_frohlich_coupling": 1.89, "hole_polaron_binding_meV": 129, "hole_polaron_mass_m_e": 1.9, "mean_longitudinal_polar_phonon_meV": 67}, "ground_state": {"method": "r²SCAN", "program": "dft", "energy_above_hull_meV_per_atom": 15, "magnetic_order": "none"}, "notes_on_the_results": {"notes": ["ε∞ is 5.61 and ε₀ is 15.3, and 1/ε∞ − 1/ε₀, as a mean over directions, is 0.113. The longitudinal polar modes that screen most lie between 46 and 85 meV.", "Electrons, at Γ: the conductivity mass is 0.32, and α uses ⟨√m⟩² = 0.31. Summed over the polar modes, α is 0.92, and with a mean phonon of 67 meV the length √(ħ/2mω) is 13.5 Å. The polaron is bound by 62.2 meV, and its mass is 0.38.", "Holes, at Γ: the conductivity mass is 0.99, and α uses ⟨√m⟩² = 1.5. Summed over the polar modes, α is 1.89, and with a mean phonon of 67 meV the length √(ħ/2mω) is 6.3 Å. The polaron is bound by 129 meV, and its mass is 1.9. With the band's anisotropy, the coupling adds to the polaron's mass, to first order, as α = 3.14 would in a round band. By direction and band, the masses run from about 0.25 to 67 or more, so one mass stands for them only roughly. Many carriers would lie further from the edge than the band was followed, so the conductivity mass and the polaron's mass are rough. The band is no ellipsoid, and by a rough estimate its warping could change the polaron's mass by a tenth to a fifth.", "Each band within 0.12 eV of an edge is calculated out to 0.4 Å⁻¹ from it, and interpolated smoothly between the calculated directions. The conductivity mass is from the carriers' mean squared speed in those bands, by Boltzmann's weights. Their kT is set to two fifths of the phonons' energy, so that a parabolic band's current would be carried at that energy.", "For the coupling and the range of masses, a band is taken as a parabola in each direction, which understates α and the polaron's mass where it flattens further out. Where it doesn't reach the phonons' energy, the parabola is fitted where it comes nearest to that, and is rough. In the coupling, a split-off band counts by its Boltzmann factor at 300 K, or is left out if it's over 0.04 eV away and flat in some direction. A polaron's mass is the conductivity mass times the factor that Feynman's whole solution gives for the ellipsoid that best fits its band.", "With so narrow a calculated gap, ε∞ and a light band's mass can be far off, and the polarons' values with them.", "The remaining notes are on the crystal's structure and ground state.", "The crystal lies 15 meV per atom above another structure of this formula, a measured one (COD 4323350) in space group C2/c."]}, "run_times": {"this_property": ["r²SCAN DFPT Γ-point phonons, permittivity and Born charges with their ground state (9 atoms, 180 k-points, further k-points of its own for the field's response): 32 s on 16 vCPUs (AMD EPYC).", "r²SCAN single point with band energies (9 atoms, 81 k-points, bands at 105 k-points): 18 s on 4 vCPUs (Intel Xeon).", "r²SCAN single point with band energies (9 atoms, 81 k-points, bands at 169 k-points): 23 s on 4 vCPUs (Intel Xeon).", "Together these used 11 vCPU-minutes."]}}